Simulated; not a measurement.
{"formula": "CaCu5", "space_group": "P6/mmm", "property": "phonon-limited electrical resistivity", "method": {"name": "Harmonic phonons and their coupling to the electrons by linear response in r²SCAN, without spin–orbit coupling, and then the Boltzmann equation, whose result our own script scales to the converged plasma energy", "program": "dft", "known_error": "In our tests it gave 0.35 to 1.6 times the measured resistivities of 37 compounds, and typically 0.85 times."}, "notes": ["The mesh of phonons stands for a supercell 12 Å wide. The electrons' smearing of 0.4 eV, with which the phonons were calculated, can hide a weak charge-density wave. For the sums over the Fermi surface, the phonons and their coupling were interpolated onto a much denser mesh.", "The resistivity that is given without an axis is the inverse of the conductivity's mean over directions, the mean free path is a mean too, and the plasma energy a root mean square.", "In our tests on 20 superconductors, λ in r²SCAN was typically 1.5 times the value inferred from experiment."], "values": {"resistivity_300K_microohm_cm": 5.9, "resistivity_by_axis_300K_microohm_cm": {"a": 7.9, "c": 3.9}, "resistivity_rise_300K_percent_per_K": 0.36, "resistivity_77K_microohm_cm": 0.98, "resistivity_of_8nm_wire_along_best_of_three_axes_300K_microohm_cm": 10, "current_weighted_mean_free_path_300K_nm": 17, "drude_lifetime_300K_fs": 19, "electronic_thermal_conductivity_by_wiedemann_franz_300K_W_per_m_K": 120, "plasma_energy_eV": 6.5, "plasma_energy_by_axis_eV": {"a": 5.5, "c": 8.2}, "root_mean_square_fermi_speed_1e6_m_per_s": 0.81, "states_of_both_spins_at_fermi_level_per_eV_per_atom": 0.37, "electron_phonon_coupling_lambda": 0.21, "transport_electron_phonon_coupling": 0.22, "phonon_energy_below_which_half_of_the_transport_coupling_lies_meV": 14, "phonon_energy_below_which_half_of_the_resistivity_at_77K_lies_meV": 14}, "structure": {"cell": {"a": 5.06, "c": 3.989}, "sites": [["Ca", "1a", 0, 0, 0], ["Cu", "2c", "1/3", "2/3", 0], ["Cu", "3g", 0.5, 0, 0.5]], "relaxed_in": "r²SCAN", "starting_structure": "a calculated one from the Materials Project"}, "ground_state": {"method": "r²SCAN", "program": "dft", "energy_above_hull_meV_per_atom": 0, "magnetic_order": "none"}, "notes_on_the_results": {"notes": ["In μΩ cm, the resistivity is 1207 times the transport coupling, λ_tr, over the square of the plasma energy in eV, times 0.96 for how fully 300 K excites the phonons, and times 0.98 for the rest: the current favours the states that scatter least, and the bands change within kT of the Fermi level. The rise with temperature and the value at 77 K are by Ziman's formula, which at 77 K lay 10 to 80% above the full Boltzmann equation in our tests.", "The wire is a square one along c, the best of three directions at right angles, whose walls scatter every electron diffusely. Wires in other directions may differ: in our two tests on cubic metals, they gave up to 7% more in NiAl, and about twice as much in ReO₃.", "The mean free path isn't scaled to the converged plasma energy, and its convergence with the mesh for the Fermi surface wasn't checked. With an eighth of the points on the mesh for the Fermi surface, the resistivity comes out 9% higher, and changes by up to 9% along single directions, and the wire's differs by 20%. That is usually mostly the coarser mesh's own error, and no error bar. The full mesh's density of states is within 3% of the converged one. The phonons' own mesh wasn't refined. The phonons were calculated directly at none of the wavevectors that would double the primitive cell, so an instability there could be missed."]}, "run_times": {"this_property": ["r²SCAN single point, 2 runs (6 atoms): 5 s (150 k-points) and 10 s (1,300 k-points) on 4 vCPUs (AMD EPYC).", "r²SCAN relaxation (6 atoms, 640 k-points, 4 steps): 12 s on 4 vCPUs (AMD EPYC).", "r²SCAN DFPT electron–phonon coupling with its ground state, Boltzmann resistivity and Eliashberg equations (6 atoms, 9×9×9 k-mesh, 3×3×3 q-mesh, 20×20×20 fine k- and q-mesh): 67 min on 60 vCPUs (Intel Xeon).", "Together these used 67 vCPU-hours."]}}